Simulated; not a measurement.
{"formula": "Ba6Lu2W3O18", "space_group": "R-3m", "property": "infrared spectrum", "method": {"name": "r²SCAN, from the harmonic vibrations at Γ and the Born charges", "program": "dft", "known_error": "In our tests of r²SCAN on 200 measured infrared and Raman lines of 41 crystals, half of the frequencies were within 1.6% and nine in ten within 7%, soft ones worst, but no intensity was compared with a measurement."}, "notes": ["By symmetry, the optical modes are 11A1g + 14Eg, seen in Raman spectra alone; 11A2u + 14Eu, seen in infrared spectra alone; and 3A1u + 3A2g, seen in neither.", "Only a few kinds of bond are examined in naming a mode's motion, so it may also stretch others.", "The lines are at their harmonic, transverse frequencies. Stability away from Γ wasn't calculated. Intensities are areas, averaged over directions and for a mole of the formula as it's written. A relative one has the largest as 100, and is null where symmetry forbids the line. Brackets give the direction of the field that is absorbed. Only the main shares of the kinetic energy are given.", "The values leave out spin–orbit coupling.", "The remaining notes are on the crystal's structure and ground state.", "In a wide-gap oxide of Ti, V, Nb, Ta, Mo or W, the gap in r²SCAN is typically 0 to 15% below the measured edge of absorption, by our tests.", "With spin–orbit coupling a gap in r²SCAN is usually too narrow, so it needn't be nearer the real one than the gap without."], "structure": {"cell": {"a": 5.856, "c": 42.671}, "sites": [["Ba", "6c", 0, 0, 0.0876], ["Ba", "6c", 0, 0, 0.1875], ["Ba", "6c", 0, 0, 0.3636], ["Lu", "6c", 0, 0, 0.2753], ["W", "3a", 0, 0, 0], ["W", "6c", 0, 0, 0.4486], ["O", "18h", 0.155, 0.845, 0.418], ["O", "18h", 0.1559, 0.8441, 0.9742], ["O", "18h", 0.1582, 0.8418, 0.5304]], "relaxed_in": "r²SCAN", "starting_structure": "a calculated one from the Materials Project"}, "values": {"infrared_active_lines": 25, "strongest_line_cm-1": 261, "its_intensity_km_per_mol": 7102, "total_intensity_km_per_mol": 31756, "highest_polar_longitudinal_frequency_cm-1": 852, "lines": [{"frequency_cm-1": 58, "symmetry": "Eg", "relative_intensity": null, "raman_active": true, "kinetic_energy": "Ba 44%, W 24%, Lu 20%"}, {"frequency_cm-1": 60, "symmetry": "Eu (⊥ c)", "relative_intensity": 5, "raman_active": false, "kinetic_energy": "Ba 77%"}, {"frequency_cm-1": 65, "symmetry": "A2g", "relative_intensity": null, "raman_active": false, "kinetic_energy": "O 100%", "motion": "turns WO₆ groups"}, {"frequency_cm-1": 86, "symmetry": "A1g", "relative_intensity": null, "raman_active": true, "kinetic_energy": "Ba 88%"}, {"frequency_cm-1": 91, "symmetry": "A2u (∥ c)", "relative_intensity": 5, "raman_active": false, "kinetic_energy": "Ba 85%"}, {"frequency_cm-1": 95, "symmetry": "Eg", "relative_intensity": null, "raman_active": true, "kinetic_energy": "Ba 55%, O 38%"}, {"frequency_cm-1": 96, "symmetry": "Eg", "relative_intensity": null, "raman_active": true, "kinetic_energy": "O 57%, Ba 42%"}, {"frequency_cm-1": 96, "symmetry": "Eu (⊥ c)", "relative_intensity": 0, "raman_active": false, "kinetic_energy": "Ba 82%"}, {"frequency_cm-1": 99, "symmetry": "A1g", "relative_intensity": null, "raman_active": true, "kinetic_energy": "Ba 77%"}, {"frequency_cm-1": 103, "symmetry": "A1u", "relative_intensity": null, "raman_active": false, "kinetic_energy": "O 100%", "motion": "turns WO₆ groups"}, {"frequency_cm-1": 105, "symmetry": "A2u (∥ c)", "relative_intensity": 5, "raman_active": false, "kinetic_energy": "Ba 77%"}, {"frequency_cm-1": 107, "symmetry": "A1g", "relative_intensity": null, "raman_active": true, "kinetic_energy": "Ba 92%"}, {"frequency_cm-1": 107, "symmetry": "Eg", "relative_intensity": null, "raman_active": true, "kinetic_energy": "Ba 92%"}, {"frequency_cm-1": 115, "symmetry": "A1g", "relative_intensity": null, "raman_active": true, "kinetic_energy": "Lu 39%, W 30%, Ba 26%"}, {"frequency_cm-1": 115, "symmetry": "A2u (∥ c)", "relative_intensity": 0, "raman_active": false, "kinetic_energy": "Ba 76%, Lu 21%"}, {"frequency_cm-1": 117, "symmetry": "Eu (⊥ c)", "relative_intensity": 26, "raman_active": false, "kinetic_energy": "Ba 63%, O 17%, W 15%"}, {"frequency_cm-1": 123, "symmetry": "Eg", "relative_intensity": null, "raman_active": true, "kinetic_energy": "Ba 52%, O 20%, W 19%"}, {"frequency_cm-1": 128, "symmetry": "Eu (⊥ c)", "relative_intensity": 2, "raman_active": false, "kinetic_energy": "O 55%, W 30%"}, {"frequency_cm-1": 135, "symmetry": "A2g", "relative_intensity": null, "raman_active": false, "kinetic_energy": "O 100%", "motion": "turns WO₆ groups"}, {"frequency_cm-1": 136, "symmetry": "Eu (⊥ c)", "relative_intensity": 1, "raman_active": false, "kinetic_energy": "O 56%, Ba 22%, W 17%"}, {"frequency_cm-1": 148, "symmetry": "A2u (∥ c)", "relative_intensity": 3, "raman_active": false, "kinetic_energy": "W 70%, O 18%", "motion": "shifts WO₆ groups"}, {"frequency_cm-1": 152, "symmetry": "Eg", "relative_intensity": null, "raman_active": true, "kinetic_energy": "O 48%, Lu 25%, W 16%"}, {"frequency_cm-1": 173, "symmetry": "Eu (⊥ c)", "relative_intensity": 43, "raman_active": false, "kinetic_energy": "Lu 59%, O 34%"}, {"frequency_cm-1": 186, "symmetry": "Eg", "relative_intensity": null, "raman_active": true, "kinetic_energy": "O 55%, Lu 41%"}, {"frequency_cm-1": 191, "symmetry": "A2u (∥ c)", "relative_intensity": 6, "raman_active": false, "kinetic_energy": "Lu 50%, W 28%"}, {"frequency_cm-1": 194, "symmetry": "A1g", "relative_intensity": null, "raman_active": true, "kinetic_energy": "Lu 44%, W 37%"}, {"frequency_cm-1": 216, "symmetry": "A1u", "relative_intensity": null, "raman_active": false, "kinetic_energy": "O 100%", "motion": "bends WO₆ groups"}, {"frequency_cm-1": 220, "symmetry": "A2g", "relative_intensity": null, "raman_active": false, "kinetic_energy": "O 100%", "motion": "bends WO₆ groups"}, {"frequency_cm-1": 236, "symmetry": "Eu (⊥ c)", "relative_intensity": 0, "raman_active": false, "kinetic_energy": "O 94%", "motion": "bends WO₆ groups"}, {"frequency_cm-1": 237, "symmetry": "A1u", "relative_intensity": null, "raman_active": false, "kinetic_energy": "O 100%", "motion": "bends WO₆ groups"}, {"frequency_cm-1": 261, "symmetry": "Eu (⊥ c)", "relative_intensity": 100, "raman_active": false, "kinetic_energy": "O 66%, W 32%", "motion": "bends WO₆ groups"}, {"frequency_cm-1": 264, "symmetry": "Eg", "relative_intensity": null, "raman_active": true, "kinetic_energy": "O 97%", "motion": "bends WO₆ groups"}, {"frequency_cm-1": 278, "symmetry": "Eg", "relative_intensity": null, "raman_active": true, "kinetic_energy": "O 77%, W 22%", "motion": "bends WO₆ groups"}, {"frequency_cm-1": 285, "symmetry": "Eu (⊥ c)", "relative_intensity": 9, "raman_active": false, "kinetic_energy": "O 79%, W 19%", "motion": "bends WO₆ groups"}, {"frequency_cm-1": 302, "symmetry": "A2u (∥ c)", "relative_intensity": 54, "raman_active": false, "kinetic_energy": "O 66%, W 32%", "motion": "bends WO₆ groups"}, {"frequency_cm-1": 317, "symmetry": "Eu (⊥ c)", "relative_intensity": 0, "raman_active": false, "kinetic_energy": "O 82%, W 16%", "motion": "bends WO₆ groups"}, {"frequency_cm-1": 397, "symmetry": "Eg", "relative_intensity": null, "raman_active": true, "kinetic_energy": "O 100%", "motion": "bends WO₆ groups"}, {"frequency_cm-1": 408, "symmetry": "Eu (⊥ c)", "relative_intensity": 0, "raman_active": false, "kinetic_energy": "O 100%", "motion": "bends WO₆ groups"}, {"frequency_cm-1": 411, "symmetry": "A2u (∥ c)", "relative_intensity": 0, "raman_active": false, "kinetic_energy": "O 89%", "motion": "bends WO₆ groups"}, {"frequency_cm-1": 416, "symmetry": "A1g", "relative_intensity": null, "raman_active": true, "kinetic_energy": "O 98%", "motion": "bends WO₆ groups"}, {"frequency_cm-1": 417, "symmetry": "Eg", "relative_intensity": null, "raman_active": true, "kinetic_energy": "O 100%", "motion": "bends WO₆ groups"}, {"frequency_cm-1": 426, "symmetry": "A1g", "relative_intensity": null, "raman_active": true, "kinetic_energy": "O 92%", "motion": "bends WO₆ groups"}, {"frequency_cm-1": 431, "symmetry": "A2u (∥ c)", "relative_intensity": 0, "raman_active": false, "kinetic_energy": "O 99%", "motion": "bends WO₆ groups"}, {"frequency_cm-1": 440, "symmetry": "A1g", "relative_intensity": null, "raman_active": true, "kinetic_energy": "O 99%", "motion": "bends WO₆ groups"}, {"frequency_cm-1": 540, "symmetry": "Eu (⊥ c)", "relative_intensity": 48, "raman_active": false, "kinetic_energy": "O 99%", "motion": "stretches W–O antisymmetrically"}, {"frequency_cm-1": 540, "symmetry": "Eg", "relative_intensity": null, "raman_active": true, "kinetic_energy": "O 99%", "motion": "stretches W–O antisymmetrically"}, {"frequency_cm-1": 572, "symmetry": "Eu (⊥ c)", "relative_intensity": 31, "raman_active": false, "kinetic_energy": "O 98%", "motion": "stretches W–O antisymmetrically"}, {"frequency_cm-1": 581, "symmetry": "A2u (∥ c)", "relative_intensity": 59, "raman_active": false, "kinetic_energy": "O 97%", "motion": "stretches W–O antisymmetrically"}, {"frequency_cm-1": 591, "symmetry": "Eg", "relative_intensity": null, "raman_active": true, "kinetic_energy": "O 100%", "motion": "stretches W–O antisymmetrically"}, {"frequency_cm-1": 671, "symmetry": "Eg", "relative_intensity": null, "raman_active": true, "kinetic_energy": "O 93%", "motion": "stretches W–O antisymmetrically"}, {"frequency_cm-1": 682, "symmetry": "Eu (⊥ c)", "relative_intensity": 45, "raman_active": false, "kinetic_energy": "O 93%", "motion": "stretches W–O antisymmetrically"}, {"frequency_cm-1": 721, "symmetry": "A1g", "relative_intensity": null, "raman_active": true, "kinetic_energy": "O 94%", "motion": "stretches W–O antisymmetrically"}, {"frequency_cm-1": 754, "symmetry": "A2u (∥ c)", "relative_intensity": 0, "raman_active": false, "kinetic_energy": "O 94%", "motion": "stretches W–O antisymmetrically"}, {"frequency_cm-1": 835, "symmetry": "A1g", "relative_intensity": null, "raman_active": true, "kinetic_energy": "O 99%", "motion": "stretches W–O symmetrically"}, {"frequency_cm-1": 849, "symmetry": "A2u (∥ c)", "relative_intensity": 2, "raman_active": false, "kinetic_energy": "O 99%", "motion": "stretches W–O symmetrically"}, {"frequency_cm-1": 849, "symmetry": "A1g", "relative_intensity": null, "raman_active": true, "kinetic_energy": "O 99%", "motion": "stretches W–O symmetrically"}]}, "ground_state": {"method": "r²SCAN", "program": "dft", "energy_above_hull_meV_per_atom": 0, "magnetic_order": "none"}, "notes_on_the_results": {"notes": ["The Born charges, as means over directions and each element's atoms, are 2.85 for Ba, 4.67 for Lu, 6.91 for W and −2.62 for O. A line's dipole needn't follow from the mean Born charges, since their principal values run from −4.62 to −1.58 for O."]}, "run_times": {"this_property": ["r²SCAN DFPT Γ-point phonons, permittivity and Born charges with their ground state (29 atoms, 25 k-points, further k-points of its own for the field's response): 89 s on 16 vCPUs (AMD EPYC)."]}}